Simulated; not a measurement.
{"formula": "Ba6Ge2ON", "space_group": "P2_1/c", "property": "magnetic ground state among collinear orders", "method": {"name": "r²SCAN+rVV10", "program": "dft", "known_error": "On metals with no moment on V to Ni or in an f shell in our tests, it told rightly whether a magnet has a net moment or is an antiferromagnet in 4 of 7, gave moments to 7 of 18 that have no magnetic order, and made weak magnets' moments several times too large. Its competing phases and elements may have used any of our builds. Put on one zero, their energies agreed within 0.13 meV per atom in nine of ten, but about one magnetic run in fifty ended in another state."}, "structure": {"cell": {"a": 7.566, "b": 7.61, "c": 13.128, "beta": 125.16}, "sites": [["Ba", "4e", 0.1854, 0.219, 0.465], ["Ba", "4e", 0.2488, 0.7212, 0.4658], ["Ba", "4e", 0.3183, 0.0103, 0.2517], ["Ge", "4e", 0.2433, 0.0272, 0.7499], ["O", "2a", 0, 0, 0], ["N", "2d", 0.5, 0, 0.5]], "relaxed_in": "r²SCAN+rVV10", "starting_structure": "a calculated one from the Alexandria database"}, "values": {"magnetic_order": "none", "kind_of_order_is_decided_in_this_method": true, "net_moment_μB_per_formula_unit": 0.0}, "ground_state": {"method": "r²SCAN+rVV10", "program": "dft", "energy_above_hull_meV_per_atom": 25}, "notes_on_the_results": {"notes": ["No lower state came from starting with parallel or opposed spins. The first, coarse run had moments, which died in the relaxation."]}}